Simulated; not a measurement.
{"formula": "Li3CuAt4", "space_group": "I-42m", "property": "refractive index and optical absorption", "method": {"name": "r²SCAN+rVV10 by independent particles, moved to HSE06's gap, without excitons, local fields, phonons or spin–orbit coupling", "program": "dft", "known_error": "In our tests on 54 crystals with direct gaps over 1.2 eV, it missed the refractive index measured below the gap by 3% on average, while Abbe numbers were about a quarter too high, and absorption near the edge was often only half the measured."}, "notes": ["The onsets rest on HSE06's gap, which is too narrow in such halides, and leave out excitons, which lower a real edge and so take back part of that error. In our tests on five, that gap lay from 1.5 eV under the measured edge of absorption to 0.3 above it.", "The remaining notes are on the crystal's structure and ground state.", "Nearly all the compounds of At from which the hull is built are copies of like elements' compounds, so a missing competing phase is likelier than usual.", "Spin–orbit coupling, left out unless a result names it, is strong in At. In our r²SCAN tests it raised four astatides' formation energies by 0.2 eV per At atom, lowered KAtF₄'s by as much, and narrowed the astatides' gaps by up to 0.9 eV.", "The gap in r²SCAN+rVV10 is typically 20 to 30% too narrow, by our tests.", "With spin–orbit coupling a gap in r²SCAN+rVV10 is usually too narrow, so it needn't be nearer the real one than the gap without."], "caution": "Some of these results are doubtful; see the notes after them.", "values": {"refractive_index_at_long_wavelengths": 2.01, "electronic_permittivity": 4.05, "refractive_index_at_589_nm": 2.09, "birefringence_at_long_wavelengths": 0.001, "birefringence_at_589_nm": 0.002, "abbe_number": 17, "onset_of_direct_absorption_at_1_per_μm_eV": 3.22, "onset_above_band_gap_eV": 0.03, "onset_of_direct_absorption_at_10_per_μm_eV": 4.31, "direct_absorption_at_589_nm_per_μm": 0, "efficiency_of_an_ideal_solar_cell_0.5_μm_thick_by_direct_absorption_percent": 2.6}, "structure": {"cell": {"a": 6.472, "c": 12.896}, "sites": [["Li", "2a", 0, 0, 0], ["Li", "4d", 0, 0.5, 0.25], ["Cu", "2b", 0, 0, 0.5], ["At", "8i", 0.2409, 0.2409, 0.3786]], "relaxed_in": "r²SCAN+rVV10", "starting_structure": "a guess, made by putting other elements into another crystal's structure, with its cell estimated from like compounds, by learned potentials and a fit to DFT's volumes"}, "ground_state": {"method": "r²SCAN+rVV10", "program": "dft", "energy_above_hull_meV_per_atom": 37, "magnetic_order": "none"}, "notes_on_the_results": {"notes": ["Every transition is moved up by 0.85 eV, which makes the least direct gap 3.20 eV, as in HSE06. That is also its band gap.", "The transition across r²SCAN+rVV10's least direct gap, at Γ, is allowed: its Kane energy 2|p|²/m is 4.45 eV, as a mean over polarisations (4.5 across c and 4.4 along c). That is summed over the 3 transitions within about 0.03 eV of the lowest.", "Up to 10 eV, the mean ε₂, smoothed by 0.1 eV, has peaks of 2.8 at 4.6 eV, 9.8 at 7.2 eV and 6.3 at 9.0 eV.", "Sunlight (AM1.5G) offers 1.1 mA/cm² above the band gap of 3.20 eV, of which a film 500 nm thick on a mirror, with no reflection at its front, absorbs 1.0. With only the radiative loss of a perfect absorber with that gap, a film's efficiency would be 2.6%.", "Spin–orbit coupling, which is left out, narrows the least direct gap by 0.81 eV, and may move the onsets by as much. The Abbe number would be lower, with the edge so near to blue light. A solar cell's efficiency could be far from this one."]}, "run_times": {"this_property": ["HSE06 single point with band energies (8 atoms, 32 k-points, bands at 3 k-points): 48 s on 16 vCPUs (Intel Xeon).", "r²SCAN+rVV10 single point with independent-particle optics, 2 runs (8 atoms, 75 k-points): 47 s (1 k-point for the optics, 17 empty bands) and 3.1 min (47 empty bands, k·p interpolation between the k-points) on 4 vCPUs (Intel Xeon).", "Together these used 28 vCPU-minutes."]}}